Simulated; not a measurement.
{"formula": "Al2WO6", "space_group": "P-31m", "property": "band gap", "method": {"name": "HSE06, without phonons or spin–orbit coupling, but for the values that name the coupling", "program": "dft", "known_error": "In our tests on 25 oxides of early transition metals to which it gave 2 to 4 eV, HSE06 missed the measured gap, mostly an edge of absorption, by 0.4 eV on average, and was usually too wide."}, "notes": ["HSE06's band edges were sought on its k-mesh, at points where the ground state's bands lie at or near their edges, and where its own levels pointed to a narrower gap. So a place that symmetry doesn't fix is usually taken from those bands, and is only rough.", "The change that spin–orbit coupling makes to the gap is from HSE06 made self-consistent with it.", "Coordinates of k are in the reciprocal axes of the conventional cell."], "structure": {"cell": {"a": 4.755, "c": 4.274}, "sites": [["Al", "2c", "1/3", "2/3", 0], ["W", "1b", 0, 0, 0.5], ["O", "6k", 0.331, 0, 0.2405]], "relaxed_in": "r²SCAN", "starting_structure": "a calculated one, made by putting other elements into a structure from the Materials Project or the Crystallography Open Database and relaxing it with the learned potential PET-OMat"}, "values": {"band_gap_eV": 3.8, "gap_type": "indirect", "valence_top_at": "Γ", "conduction_bottom_at": "near k = (0.6, −0.2, 0.33)", "least_direct_gap_eV": 4.27, "least_direct_gap_at": "M", "band_gap_with_spin_orbit_eV": 3.73, "least_direct_gap_with_spin_orbit_eV": 4.22}, "ground_state": {"method": "r²SCAN", "program": "dft", "energy_above_hull_meV_per_atom": 35, "band_gap_eV": 2.82, "band_gap_with_spin_orbit_eV": 2.73, "magnetic_order": "none"}, "notes_on_the_results": {"notes": ["The remaining notes are on the crystal's structure and ground state.", "Another structure of this formula, one from Alexandria in space group P4_2/mnm, lies 22 meV per atom below the crystal."]}, "run_times": {"this_property": ["HSE06 single point with band energies, 2 runs (9 atoms): 8 s (4×4×4 k-mesh, bands at 2 k-points) and 10 s (150 k-points, bands at 4 k-points) on 16 vCPUs (AMD EPYC).", "HSE06+SOC single point with band energies (9 atoms, 4×4×4 k-mesh, bands at 2 k-points): 34 s on 16 vCPUs (AMD EPYC).", "Together these used 14 vCPU-minutes."]}}